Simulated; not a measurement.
{"formula": "Mg2Ir3Zn", "space_group": "P6_3/mmc", "property": "a calculation that gave no result", "of": {"calculation": "magnetocrystalline anisotropy", "settings": {"functional": "r2SCAN", "self-consistent": false}}, "method": {"name": "magnetocrystalline anisotropy, for the crystal as relaxed in r²SCAN", "program": "dft"}, "caution": "The crystal's structure or ground state is in some doubt; see the notes after the results.", "structure": {"cell": {"a": 5.274, "c": 7.966}, "sites": [["Mg", "4f", "1/3", "2/3", 0.0684], ["Ir", "6h", 0.8281, 0.6562, 0.25], ["Zn", "2a", 0, 0, 0]], "relaxed_in": "r²SCAN", "starting_structure": "a calculated one from the Open Quantum Materials Database"}, "ground_state": {"method": "r²SCAN", "program": "dft", "energy_above_hull_meV_per_atom": 94, "magnetic_order": "antiferromagnetic", "kind_of_order_is_decided_in_this_method": false}, "notes_on_the_results": {"notes": ["The anisotropy is not settled, since the spins' response to spin–orbit coupling could not be solved.", "The remaining notes are on the crystal's structure and ground state.", "The magnetic order is undecided, since the lowest states are too close to rank with confidence. DFT often gives a metal weak moments that the real one lacks, so this one's may not be real.", "The moments vanish in a run with spin–orbit coupling, so the magnetic order that is given may exist only without it."]}, "run_times": {"this_calculation": ["r²SCAN single point with force-theorem magnetic anisotropy, stopped by an error (24 atoms, 147 k-points, spin-polarised): 90 s on 16 vCPUs (Intel Xeon)."]}}